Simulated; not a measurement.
{"formula": "SrB4O7", "space_group": "Pmn2_1", "property": "Seebeck coefficient against doping and temperature", "of": {"carriers": "electrons"}, "method": {"name": "Boltzmann equation at a constant relaxation time, on HSE06's bands with spin–orbit coupling, as our own script fitted them to its levels and r²SCAN's", "program": "The DFT code and BoltzTraP2 26.3.1", "known_error": "In our only tests with gaps over 1 eV in r²SCAN, on three oxides and TiCoSb, whose gaps reach 2.2 eV, it fell short of all 14 measured coefficients, typically by a third. Our checks add no k-points between the lines that a note describes, so a value can occasionally be off by several times what they show, above all where many bands cross near an edge, as in a supercell."}, "notes": ["Each mass is that of one parabolic band with as many electrons and the same conductivity or Seebeck coefficient.", "The values without an axis are for grains of all orientations side by side.", "While one sign of carrier conducts, the coefficient depends on how the relaxation time changes with energy, and not on its length. The second set of values has scattering in proportion to the density of states, which in doped crystals missed measurements by more, nearly always falling short, and sometimes had the wrong sign.", "Doping only moves the Fermi level in the static crystal's bands, which is crude at 10²¹ per cm³. Phonon drag and polarons are left out, and whether the crystal can be so doped or so heated isn't calculated.", "The remaining notes are on the crystal's structure and ground state.", "The gap in r²SCAN is typically 20 to 30% too narrow, by our tests."], "caution": "Some of these results are doubtful; see the notes after them.", "structure": {"cell": {"a": 10.719, "b": 4.429, "c": 4.238}, "sites": [["Sr", "2a", 0, 0.2117, 0], ["B", "4b", 0.1217, 0.674, 0.4707], ["B", "4b", 0.249, 0.8218, 0.9954], ["O", "2a", 0, 0.7722, 0.5766], ["O", "4b", 0.1355, 0.7266, 0.1346], ["O", "4b", 0.1414, 0.357, 0.5421], ["O", "4b", 0.2223, 0.868, 0.6383]], "relaxed_in": "r²SCAN", "starting_structure": "a measured one from the Crystallography Open Database"}, "values": {"net_doping_per_cm3": [1e+18, 1e+19, 1e+20, 1e+21], "seebeck_coefficient_microvolt_per_K": {"300 K": [-514, -318, -142, -44], "600 K": [-619, -422, -233, -99], "900 K": [-694, -496, -304, -148]}, "seebeck_coefficient_with_scattering_by_density_of_states_microvolt_per_K": {"300 K": [-456, -261, -90, 3], "600 K": [-546, -349, -160, -17], "900 K": [-606, -408, -214, -50]}, "seebeck_coefficient_by_axis_microvolt_per_K": {"a": {"300 K": [-517, -321, -146, null], "600 K": [-617, -419, -229, -76], "900 K": [-678, -480, -285, -118]}, "b": {"300 K": [-506, -310, -133, -58], "600 K": [-616, -419, -234, -125], "900 K": [-709, -511, -321, -176]}, "c": {"300 K": [-516, -320, -145, -48], "600 K": [-623, -426, -237, -106], "900 K": [-701, -503, -311, -156]}}, "conductivity_over_relaxation_time_1e18_per_ohm_m_s": {"300 K": [0.022, 0.22, 2.0, 13], "600 K": [0.018, 0.18, 1.7, 12], "900 K": [0.014, 0.14, 1.4, 11]}, "conductivity_over_relaxation_time_by_axis_1e18_per_ohm_m_s": {"a": {"300 K": [0.026, 0.26, 2.5, null], "600 K": [0.022, 0.22, 2.1, 14], "900 K": [0.017, 0.17, 1.6, 12]}, "b": {"300 K": [0.017, 0.16, 1.5, 8.7], "600 K": [0.013, 0.13, 1.2, 8.9], "900 K": [0.011, 0.1, 1.0, 8.6]}, "c": {"300 K": [0.023, 0.23, 2.1, 14], "600 K": [0.019, 0.19, 1.8, 14], "900 K": [0.016, 0.16, 1.5, 12]}}, "fermi_level_above_the_conduction_band_bottom_eV": {"300 K": [-0.09, -0.03, 0.05, 0.22], "600 K": [-0.24, -0.12, 0.01, 0.2], "900 K": [-0.43, -0.25, -0.07, 0.16]}, "conductivity_mass_in_electron_masses": {"300 K": [1.3, 1.3, 1.4, 2.1], "600 K": [1.6, 1.6, 1.7, 2.3], "900 K": [2.0, 2.0, 2.0, 2.6]}, "seebeck_mass_in_electron_masses": {"300 K": [1.2, 1.2, 1.2, 1.5], "600 K": [1.3, 1.3, 1.4, 1.8], "900 K": [1.6, 1.6, 1.6, 2.0]}, "highest_power_factor_over_relaxation_time_1e10_W_per_m_K2_s": {"300 K": 4.1, "600 K": 12, "900 K": 24}, "doping_at_that_power_factor_per_cm3": {"300 K": 1e+20, "600 K": 1e+21, "900 K": 1e+21}, "seebeck_coefficient_at_that_power_factor_microvolt_per_K": {"300 K": -133, "600 K": -99, "900 K": -148}, "with_a_coefficient_of_at_least_100_microvolt_per_K": {"highest_power_factor_over_relaxation_time_1e10_W_per_m_K2_s": {"600 K": null}, "doping_at_that_power_factor_per_cm3": {"600 K": null}, "seebeck_coefficient_at_that_power_factor_microvolt_per_K": {"600 K": null}}, "gap_of_these_bands_eV": 9.22}, "ground_state": {"method": "r²SCAN", "program": "dft", "energy_above_hull_meV_per_atom": 0, "magnetic_order": "none"}, "notes_on_the_results": {"notes": ["The bands are r²SCAN's, corrected by a fit to HSE06's own levels at 38 k-points. Near the edges the fit misses a point that is left out of it by about 3 meV, on average.", "The bands have a gap of 9.22 eV, against a gap of 8.01 eV in r²SCAN with spin–orbit coupling.", "Within 0.3 eV of their bottom, the conduction bands have minima at Γ (one valley) and at the zone-boundary point k = (0.5, 0, 0) (one valley, with one spin, 0.30 eV higher). Here k is in the reciprocal axes of the conventional cell. Valleys with a barrier of under 15 meV between them count as one. Where the coupling parts the spins, a valley that is named for a point may lie beside it. Where two bands cross, the interpolation can make the crossing look like a valley.", "The sums count the calculated bands' states within 1.2 eV of the band edges, with BoltzTraP2's limit on the Fermi function's argument (fd._FD_XMAX) set to 60. For the second set, our script finds the mean squared velocity at each energy in bins of 0.005 meV, on up to eight randomly shifted k-meshes.", "BoltzTraP2 interpolated the bands from 648 k-points that symmetry leaves distinct, and misses further points near the edges by about 1 meV. The crystal's lattice planes lie up to 10.7 Å apart, so each k-point near a band edge was put on a line of 16 across the zone, at right angles to those planes. As a check, the sums were repeated with lines of half as many, and with a Fourier series that is smoother from one line to the next, each time with other random shifts. That changes the given tables of Seebeck coefficients and conductivities by 5% or less, with a coefficient's size taken as at least 86 μV/K and at most 500. Any that it changes by over 5%, or doesn't give, is null, as is an axis's coefficient wherever its conductivity is. So is any mass or power factor that rests on one, or itself changes by over 10%, or whose best doping isn't settled.", "The highest power factor is sought among the dopings of 10¹⁷ to 10²¹ per cm³ that give the coefficient the carriers' own sign, and leave the Fermi level within 0.5 eV of the gap. At 600 and 900 K it is still rising at one of those limits. At 600 K its coefficient is under 100 μV/K in size, so the carriers' own conduction of heat would leave a poor thermoelectric."]}, "run_times": {"this_property": ["r²SCAN+SOC single point with band energies, 10 runs (24 atoms, 60 k-points): from 20 s (bands at 11 k-points) to 2.1 min (bands at 100 k-points) on 16 vCPUs, summing to 10 min.", "Gaussian-process model of a hybrid's correction to the bands, 3 runs: 1 to 2 s each on 4 vCPUs (Intel Xeon), summing to 5 s.", "HSE06+SOC single point with band energies, 2 runs (24 atoms, 18 k-points, light settings): 2.6 min (bands at 12 k-points) and 3.0 min (bands at 18 k-points) on 16 vCPUs (AMD EPYC).", "BoltzTraP2, band interpolation and Boltzmann transport, 3 runs (24 atoms, 34 bands): from 69 s to 96 s (both of those: 648 irreducible k-points) on 4 vCPUs (AMD EPYC), summing to 4.0 min.", "BoltzTraP2, band interpolation and search for valleys (24 atoms, 34 bands, 151 irreducible k-points): 4 s on 4 vCPUs (AMD EPYC).", "Together these used 4.5 vCPU-hours."]}}